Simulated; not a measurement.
{"formula": "Mg3In2F8", "space_group": "C2/m", "property": "band gap under pressure", "method": {"name": "r²SCAN+rVV10, from cells of slightly less and more volume with the shape and atoms relaxed, at 0 K", "program": "dft", "known_error": "In our tests of r²SCAN on nine mostly stiff crystals without moments, the gap's dE/d ln V was on average 1.0 eV from the measured one and its dE/dP 7 meV per GPa, though a soft crystal's error per GPa can be many times that."}, "notes": ["Its molecules, chains or layers are only weakly bound to one another, so the modulus, and any slope per GPa, is rough.", "The remaining notes are on the crystal's structure and ground state.", "The gap of a halide in r²SCAN+rVV10 is typically 25 to 35% too narrow, by our tests."], "values": {"gap_slope_with_pressure_meV_per_GPa": -220, "gap_slope_with_log_volume_eV": 3.84, "least_direct_gap_slope_with_log_volume_eV": 2.66, "hydrostatic_bulk_modulus_GPa": 17.5}, "structure": {"cell": {"a": 14.447, "b": 5.971, "c": 5.167, "beta": 109.3}, "sites": [["Mg", "2a", 0, 0, 0], ["Mg", "4h", 0, 0.2558, 0.5], ["In", "4i", 0.3115, 0, 0.8328], ["F", "4i", 0.071, 0, 0.3971], ["F", "4i", 0.4184, 0, 0.5617], ["F", "8j", 0.076, 0.2389, 0.8963]], "relaxed_in": "r²SCAN+rVV10", "starting_structure": "a calculated one from the Alexandria database"}, "ground_state": {"method": "r²SCAN+rVV10", "program": "dft", "energy_above_hull_meV_per_atom": 83, "band_gap_eV": 2.87, "magnetic_order": "none"}, "notes_on_the_results": {"notes": ["With 2% less and more volume (steps of 0.02 in ln V), and the shape and atoms relaxed, the pressure changes by +0.40 and −0.30 GPa, which is a bulk modulus of 17.5 GPa. Each 1% of volume changes a by 0.80%, b by 0.11% and c by 0.11%, and the angles too.", "The r²SCAN+rVV10 gap changes by −74 meV when squeezed and by +79 meV when stretched, so dE/d ln V is 3.84 eV and dE/dP is −219.6 meV per GPa.", "The least direct gap changes by −53 meV when squeezed and by +54 meV when stretched, so its dE/d ln V is 2.66 eV and its dE/dP is −152.3 meV per GPa."]}, "run_times": {"this_property": ["r²SCAN+rVV10 relaxation in a fixed cell, 9 runs (13 atoms, 200 k-points): from 9 s (1 step) to 19 s (4 steps) on 16 vCPUs (AMD EPYC), summing to 2.0 min.", "r²SCAN+rVV10 single point with band energies, 3 runs (13 atoms, 48 k-points, bands at 56 k-points): 5 to 6 s each on 16 vCPUs (AMD EPYC), summing to 17 s.", "Together these used 37 vCPU-minutes."]}}